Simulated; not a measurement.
{"series": "Selective deposition: H₂ [hydrogen] on what Ru(acac)₃ [tris(acetylacetonato)ruthenium] leaves on each surface", "what_changes": "the surface", "about": "These values are gathered from the members' own records, and the series may have further members that aren't given here. A pair of members is compared in the methods that have both. The methods disagree on it if two put it in opposite orders, each by more than any stated margin, and it's otherwise too close to tell if one is within that margin. Signs are counted likewise. A percentage is null where the mean size is within the margin. Agreement between methods doesn't show that they're right.", "quantities": [{"quantity": "the whole molecule's adsorption energy, in eV", "methods_and_checks": ["Plane-wave PAW DFT on slabs in the DFT code. Learned potentials proposed the structures, r²SCAN+rVV10 converged them, and any other method is a single point on those. Energies have no zero-point terms. The fastest of the searched reactions is taken for each member, by transition-state theory at 250 °C and 10 Pa, so its sort can change along the series. No rate can exceed the gas's collisions with a site. A star marks what is bound to the surface, and an amorphous face is one small patch, whose sites may not be typical. A product can fall back until its by-product leaves, or until a further step uses it up, which is assumed to take a second. An H atom that splits off an arriving molecule on a metal is assumed not to return. This method's transition states missed our check against measurements: r²SCAN+rVV10 put 18 of 19, mostly of small molecules on silicon and metals, lower against the gas than experiments do, and was off by 0.38 eV on average (76% of their mean size, or 3.7 decades in a rate at 250 °C), and rev-vdW-DF2 by 0.30 eV (59%). A second check judged r²SCAN+rVV10's mean errors by pass marks that we fixed beforehand. Its measurements are mostly of small molecules, and its desorptions mostly of weakly bound ones, near 200 K. The 55 free-energy barriers to desorption from metals were 22% off, mostly too high, which passes, but is no better than guessing one value for all (rev-vdW-DF2 was 30% off, mostly too low, and misses). Without Au and Ag r²SCAN+rVV10's error is 32%, which would miss. The 31 on bare oxides and graphite were 18% off, which passes (rev-vdW-DF2 was 29% off, and misses). The 20 prefactors of desorption were 1.5 decades off, mostly too high, which only just passes, but is no better than guessing one value for all. The 16 free-energy barriers to a first reaction on metals were 26% off, mostly too low, which misses (rev-vdW-DF2 was 26% off, mostly too low, and misses). The 14 free-energy barriers to a layer's decomposition on metals were 51% off, mostly too high, which misses, and is no better than guessing one value for all (rev-vdW-DF2 was 50% off, and misses). The worst was four times too high, in a perfect layer that left its fragments no free site, and 3 more layers gave no value. The 10 chances that a precursor reacts at a collision were 4.2 decades off, too high in 8, which misses, and is no better than guessing one value for all (rev-vdW-DF2 was 4.0 decades off, too high in 8, and misses). About half of those references are our estimates from the dose that saturates a face, whereas the calculation is for its best site. The 12 chances that H₂ or CH₄ reacts at a collision with a metal were 1.6 decades off, too high in 12, which passes (rev-vdW-DF2 was 1.0 decades off, too high in 10, and passes). The 43 full layers' densities were 27% off, which misses. On metals the outcome was right for 42 of 43 molecules that react on heating, and 18 of 27 that leave whole, which misses. Another 5 of its slowest cases hadn't ended. No rate was checked for a precursor of Mo, Ru or Hf, on a native oxide, or for any precursor on a layer. These are calculated steps on ideal slabs, and no forecast of whether or where a film grows, even where the methods agree. A rule that we built on such steps called 22 of 50 published cases of selective deposition rightly (44%), where always saying “no selectivity” gets 25."], "members": [{"member": "AlN(0001), with NH₂ on three in four of the top Al atoms and NH₃ on the rest", "note": "D3's coefficients for Ru switch near these structures, by a step of about 0.15 eV for each such atom, so HSE06-D3(BJ)'s values are less sure. The fragment is taken as given. By r²SCAN+rVV10 at 250 °C and 10 Pa it forms at 10^-8.6 s⁻¹ for each site. That first reaction has doubts of its own.", "r²SCAN+rVV10": -0.09, "rev-vdW-DF2": -0.1, "optB88-vdW": -0.13, "HSE06-D3(BJ)": -0.11}, {"member": "a disordered RuO₂ layer on Ru(0001), with 3.8 OH per nm² (a model of ruthenium's native oxide)", "note": "The fragment is taken as given. By r²SCAN+rVV10 at 250 °C and 10 Pa it forms at 10^0.2 s⁻¹ for each site.", "r²SCAN+rVV10": -0.21, "rev-vdW-DF2": -0.1, "optB88-vdW": -0.11}, {"member": "amorphous Al₂O₃ with 7.2 OH per nm²", "note": "No bound state of the whole molecule was found. Its cell is the wider one. The fragment is taken as given, and may form too slowly, or last too briefly, to matter."}, {"member": "amorphous HfO₂ with 6.7 OH per nm²", "note": "Its cell is the wider one. The fragment is taken as given. By r²SCAN+rVV10 at 250 °C and 10 Pa it forms at 10^-2.5 s⁻¹ for each site.", "r²SCAN+rVV10": -0.08, "rev-vdW-DF2": -0.08, "optB88-vdW": -0.11, "HSE06-D3(BJ)": -0.1}, {"member": "amorphous Si₃N₄ with 4.3 NH₂ and 4.3 NH per nm²", "note": "Its cell is the wider one. D3's coefficients for Ru switch near these structures, by a step of about 0.12 eV for each such atom, so HSE06-D3(BJ)'s values are less sure. The fragment is taken as given. By r²SCAN+rVV10 at 250 °C and 10 Pa it forms at 10^-8.9 s⁻¹ for each site.", "r²SCAN+rVV10": -0.1, "rev-vdW-DF2": -0.09, "optB88-vdW": -0.11, "HSE06-D3(BJ)": -0.1}, {"member": "amorphous TiO₂ with 4.1 OH per nm²", "note": "The fragment is taken as given. By r²SCAN+rVV10 at 250 °C and 10 Pa it forms at 10^-1.7 s⁻¹ for each site. That first reaction has doubts of its own.", "r²SCAN+rVV10": -0.14, "rev-vdW-DF2": -0.1, "optB88-vdW": -0.13, "HSE06-D3(BJ)": -0.14}, {"member": "amorphous WO₃ with 4.1 OH per nm² (a model of tungsten's native oxide)", "note": "D3's coefficients for W switch near these structures, by a step of about 0.13 eV for each such atom, so HSE06-D3(BJ)'s values are less sure. The fragment is taken as given. By r²SCAN+rVV10 at 250 °C and 10 Pa it forms at 10^2.6 s⁻¹ for each site. That first reaction has doubts of its own.", "r²SCAN+rVV10": -0.1, "rev-vdW-DF2": -0.08, "optB88-vdW": -0.12, "HSE06-D3(BJ)": -0.1}, {"member": "hydroxylated monoclinic ZrO₂(-111), with 4.5 bridging OH per nm²", "note": "The fragment is taken as given. By r²SCAN+rVV10 at 250 °C and 10 Pa it forms at 10^0.0 s⁻¹ for each site. That first reaction has doubts of its own.", "r²SCAN+rVV10": -0.2, "rev-vdW-DF2": -0.16, "optB88-vdW": -0.2, "HSE06-D3(BJ)": -0.21}, {"member": "wurtzite CoO(0001) with 5.7 bridging OH per nm² (a model of cobalt's native oxide)", "note": "D3's coefficients for Ru switch near these structures, by a step of about 0.13 eV for each such atom, so HSE06-D3(BJ)'s values are less sure. The fragment is taken as given. By r²SCAN+rVV10 at 250 °C and 10 Pa it forms at 10^-0.9 s⁻¹ for each site, and falls back at 10^-3.9 s⁻¹. That first reaction has doubts of its own. On the cobalt oxide, rev-vdW-DF2 and optB88-vdW nearly close the slab's gap (to 0.1 and 0.2 eV, against 0.9 in r²SCAN+rVV10 and 2.6 in HSE06-D3(BJ)), so their values there deserve less trust. For two layers' loss by heat they put the products 0.4 to 1.1 eV (18 to 36%) below r²SCAN+rVV10's, where HSE06-D3(BJ) put them 0.3 eV above.", "r²SCAN+rVV10": -0.14, "rev-vdW-DF2": -0.1, "optB88-vdW": -0.14, "HSE06-D3(BJ)": -0.08}]}, {"quantity": "the energy of the fastest reaction's top, from the reactants, in eV", "methods_and_checks": ["Plane-wave PAW DFT on slabs in the DFT code. Learned potentials proposed the structures, r²SCAN+rVV10 converged them, and any other method is a single point on those. Energies have no zero-point terms. The fastest of the searched reactions is taken for each member, by transition-state theory at 250 °C and 10 Pa, so its sort can change along the series. No rate can exceed the gas's collisions with a site. A star marks what is bound to the surface, and an amorphous face is one small patch, whose sites may not be typical. A product can fall back until its by-product leaves, or until a further step uses it up, which is assumed to take a second. An H atom that splits off an arriving molecule on a metal is assumed not to return. This method's transition states missed our check against measurements: r²SCAN+rVV10 put 18 of 19, mostly of small molecules on silicon and metals, lower against the gas than experiments do, and was off by 0.38 eV on average (76% of their mean size, or 3.7 decades in a rate at 250 °C), and rev-vdW-DF2 by 0.30 eV (59%). A second check judged r²SCAN+rVV10's mean errors by pass marks that we fixed beforehand. Its measurements are mostly of small molecules, and its desorptions mostly of weakly bound ones, near 200 K. The 55 free-energy barriers to desorption from metals were 22% off, mostly too high, which passes, but is no better than guessing one value for all (rev-vdW-DF2 was 30% off, mostly too low, and misses). Without Au and Ag r²SCAN+rVV10's error is 32%, which would miss. The 31 on bare oxides and graphite were 18% off, which passes (rev-vdW-DF2 was 29% off, and misses). The 20 prefactors of desorption were 1.5 decades off, mostly too high, which only just passes, but is no better than guessing one value for all. The 16 free-energy barriers to a first reaction on metals were 26% off, mostly too low, which misses (rev-vdW-DF2 was 26% off, mostly too low, and misses). The 14 free-energy barriers to a layer's decomposition on metals were 51% off, mostly too high, which misses, and is no better than guessing one value for all (rev-vdW-DF2 was 50% off, and misses). The worst was four times too high, in a perfect layer that left its fragments no free site, and 3 more layers gave no value. The 10 chances that a precursor reacts at a collision were 4.2 decades off, too high in 8, which misses, and is no better than guessing one value for all (rev-vdW-DF2 was 4.0 decades off, too high in 8, and misses). About half of those references are our estimates from the dose that saturates a face, whereas the calculation is for its best site. The 12 chances that H₂ or CH₄ reacts at a collision with a metal were 1.6 decades off, too high in 12, which passes (rev-vdW-DF2 was 1.0 decades off, too high in 10, and passes). The 43 full layers' densities were 27% off, which misses. On metals the outcome was right for 42 of 43 molecules that react on heating, and 18 of 27 that leave whole, which misses. Another 5 of its slowest cases hadn't ended. No rate was checked for a precursor of Mo, Ru or Hf, on a native oxide, or for any precursor on a layer. These are calculated steps on ideal slabs, and no forecast of whether or where a film grows, even where the methods agree. A rule that we built on such steps called 22 of 50 published cases of selective deposition rightly (44%), where always saying “no selectivity” gets 25."], "members": [{"member": "AlN(0001), with NH₂ on three in four of the top Al atoms and NH₃ on the rest", "note": "Ru(acac)₂* + H₂ → RuH(acac)* + Hacac. D3's coefficients for Ru switch near these structures, by a step of about 0.15 eV for each such atom, so HSE06-D3(BJ)'s values are less sure. The fragment is taken as given. By r²SCAN+rVV10 at 250 °C and 10 Pa it forms at 10^-8.6 s⁻¹ for each site. That first reaction has doubts of its own.", "r²SCAN+rVV10": 0.88, "rev-vdW-DF2": 0.92, "optB88-vdW": 0.92, "HSE06-D3(BJ)": 0.89}, {"member": "a disordered RuO₂ layer on Ru(0001), with 3.8 OH per nm² (a model of ruthenium's native oxide)", "note": "Ru(acac)₂* + H₂ → RuH(acac)* + Hacac. Its rate has the by-product leave before the product takes its settled form. If the two go together, the reaction may last more readily than its rate says, by up to 1.9 decades in r²SCAN+rVV10 at 250 °C. In r²SCAN+rVV10 its products lie 0.66 eV above that top, which can matter more to its rate. The fragment is taken as given. By r²SCAN+rVV10 at 250 °C and 10 Pa it forms at 10^0.2 s⁻¹ for each site.", "r²SCAN+rVV10": 1.37, "rev-vdW-DF2": 1.4, "optB88-vdW": 1.33}, {"member": "amorphous HfO₂ with 6.7 OH per nm²", "note": "Ru(acac)₂* + H₂ → RuH(acac)* + Hacac. Its cell is the wider one. The fragment is taken as given. By r²SCAN+rVV10 at 250 °C and 10 Pa it forms at 10^-2.5 s⁻¹ for each site.", "r²SCAN+rVV10": 1.09, "rev-vdW-DF2": 1.16, "optB88-vdW": 1.12, "HSE06-D3(BJ)": 1.1}, {"member": "amorphous Si₃N₄ with 4.3 NH₂ and 4.3 NH per nm²", "note": "Ru(acac)₂* + H₂ → RuH(acac)* + Hacac. Its top is the highest structure on the lowest way through all that DFT's search calculated, and may be no true saddle. In r²SCAN+rVV10 its products lie 0.30 eV above that top, which can matter more to its rate. Its cell is the wider one. D3's coefficients for Ru switch near these structures, by a step of about 0.12 eV for each such atom, so HSE06-D3(BJ)'s values are less sure. The fragment is taken as given. By r²SCAN+rVV10 at 250 °C and 10 Pa it forms at 10^-8.9 s⁻¹ for each site.", "r²SCAN+rVV10": 1.11, "rev-vdW-DF2": 1.13, "optB88-vdW": 1.15, "HSE06-D3(BJ)": 1.08}, {"member": "amorphous TiO₂ with 4.1 OH per nm²", "note": "Ru(acac)₂* + H₂ → RuH(acac)* + Hacac. One of its bonds parts where no saddle was located, so its saddle is that of another stage. The fragment is taken as given. By r²SCAN+rVV10 at 250 °C and 10 Pa it forms at 10^-1.7 s⁻¹ for each site. That first reaction has doubts of its own.", "r²SCAN+rVV10": 1.32, "rev-vdW-DF2": 1.42, "optB88-vdW": 1.37, "HSE06-D3(BJ)": 1.3}, {"member": "amorphous WO₃ with 4.1 OH per nm² (a model of tungsten's native oxide)", "note": "Ru(acac)₂* + H₂ → RuH(acac)* + Hacac. Its top is the highest structure on the lowest way through all that DFT's search calculated, and may be no true saddle. Its top has no imaginary vibration among the atoms that were moved, so it's very flat, or needs more of the face to move. D3's coefficients for W switch near these structures, by a step of about 0.13 eV for each such atom, so HSE06-D3(BJ)'s values are less sure. The fragment is taken as given. By r²SCAN+rVV10 at 250 °C and 10 Pa it forms at 10^2.6 s⁻¹ for each site. That first reaction has doubts of its own.", "r²SCAN+rVV10": 1.34, "rev-vdW-DF2": 1.41, "optB88-vdW": 1.34, "HSE06-D3(BJ)": 1.23}, {"member": "hydroxylated monoclinic ZrO₂(-111), with 4.5 bridging OH per nm²", "note": "Ru(acac)₂* + H₂ → RuH(acac)* + Hacac. In r²SCAN+rVV10 its products lie 0.31 eV above that top, which can matter more to its rate. The fragment is taken as given. By r²SCAN+rVV10 at 250 °C and 10 Pa it forms at 10^0.0 s⁻¹ for each site. That first reaction has doubts of its own.", "r²SCAN+rVV10": 0.87, "rev-vdW-DF2": 0.97, "optB88-vdW": 1.04, "HSE06-D3(BJ)": 0.82}, {"member": "wurtzite CoO(0001) with 5.7 bridging OH per nm² (a model of cobalt's native oxide)", "note": "Ru(acac)₂* + H₂ → RuH(acac)* + Hacac. Its saddle is very loose, or another motion's. D3's coefficients for Ru switch near these structures, by a step of about 0.13 eV for each such atom, so HSE06-D3(BJ)'s values are less sure. The fragment is taken as given. By r²SCAN+rVV10 at 250 °C and 10 Pa it forms at 10^-0.9 s⁻¹ for each site, and falls back at 10^-3.9 s⁻¹. That first reaction has doubts of its own. On the cobalt oxide, rev-vdW-DF2 and optB88-vdW nearly close the slab's gap (to 0.1 and 0.2 eV, against 0.9 in r²SCAN+rVV10 and 2.6 in HSE06-D3(BJ)), so their values there deserve less trust. For two layers' loss by heat they put the products 0.4 to 1.1 eV (18 to 36%) below r²SCAN+rVV10's, where HSE06-D3(BJ) put them 0.3 eV above.", "r²SCAN+rVV10": 1.23, "rev-vdW-DF2": 1.33, "optB88-vdW": 1.29, "HSE06-D3(BJ)": 1.4}]}, {"quantity": "the fastest reaction's barrier from the bound molecule, in eV"}, {"quantity": "the fastest reaction's effective free-energy barrier G at 250 °C and 10 Pa, in eV, such that its rate for a site is (kT/h) exp(−G/kT)"}]}